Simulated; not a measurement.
{"formula": "Ni5P2", "space_group": "Ibam", "property": "electric field gradients and quadrupole couplings", "method": {"name": "r²SCAN", "program": "our DFT code", "known_error": "In our tests on 74 crystals, 83 quadrupole couplings of various elements lay typically 10% from the measured ones, and within 25% four times in five, though small ones can be far off."}, "notes": ["The gradients are for atoms at rest. Vzz is the tensor's principal value of largest size. A coupling is the size of eQVzz/h, for the isotope's tabulated quadrupole moment Q (Stone, IAEA, INDC(NDS)-0833, 2021). A site's number counts its element's sites in the structure's order.", "The remaining notes are on the crystal's structure and ground state.", "Another structure of this formula, one from the Materials Project in space group P6_3cm, lies 11 meV per atom below the crystal."], "caution": "Some of these results are doubtful; see the notes after them.", "values": {"sites": {"Ni1": {"Vzz_1e21_V_per_m2": 0.61, "asymmetry": 0.85, "Vzz_axis": "along b (towards a neighbouring Ni)", "isotope": "61Ni", "quadrupole_coupling_size_MHz": 2.4, "highest_NQR_line_MHz": 1.34}, "Ni2": {"Vzz_1e21_V_per_m2": 2.39, "asymmetry": 0.57, "Vzz_axis": "at 35° to its shortest bond (to P)", "isotope": "61Ni", "quadrupole_coupling_size_MHz": 9.38, "highest_NQR_line_MHz": 4.93}, "Ni3": {"Vzz_1e21_V_per_m2": 4.5, "asymmetry": 0.37, "Vzz_axis": "along c", "isotope": "61Ni", "quadrupole_coupling_size_MHz": 17.6, "highest_NQR_line_MHz": 9.01}, "P": {"Vzz_1e21_V_per_m2": -3.56, "asymmetry": 0.23}}}, "structure": {"cell": {"a": 5.567, "b": 11.037, "c": 4.83}, "sites": [["Ni", "4a", 0, 0, 0.25], ["Ni", "8g", 0, 0.2286, 0.25], ["Ni", "8j", 0.1447, 0.4142, 0], ["P", "8j", 0.2408, 0.6209, 0]], "relaxed_in": "r²SCAN", "starting_structure": "a guess, made by putting other elements into another crystal's structure, and relaxing or resizing it with learned potentials"}, "ground_state": {"method": "r²SCAN", "program": "our DFT code", "energy_above_hull_meV_per_atom": 27, "magnetic_order": "none"}, "notes_on_the_results": {"notes": ["By Löwdin's projections, Ni1's d orbitals hold 8.92 electrons, and dxy + dx²−y² − (dxz + dyz)/2 − dz² is −0.02, with z along the axis of Vzz; Ni2's d orbitals hold 8.91 electrons, and dxy + dx²−y² − (dxz + dyz)/2 − dz² is +0.08, with z along the axis of Vzz; Ni3's d orbitals hold 8.93 electrons, and dxy + dx²−y² − (dxz + dyz)/2 − dz² is +0.03, with z along the axis of Vzz. These counts move charge from anions to cations, so they compare only between sites with like neighbours, and to about 0.03 electron. A positive imbalance makes Vzz more positive, but uneven p orbitals, which aren't counted, often outweigh it.", "The gradient at Ni1, Ni2 and Ni3 is less sure than the known error says. In our repeats of gradients over 0.3 × 10²¹ V/m² that passed our other checks, our DFT code's and VASP's sizes differed by over a quarter at 17 of 48 sites of Ni and 12 of 44 of Ir, against 4% of all others.", "At P, a coarser mesh of k-points may change the gradient by up to a quarter, or by 0.04 × 10²¹ V/m² where it is small.", "Where the asymmetry is near 1, Vzz's sign and axis say little."]}, "run_times": {"this_property": ["Our DFT code, r²SCAN single point with electric field gradients, 2 runs (14 atoms): 10 s (600 k-points) and 43 s (1,280 k-points) on 16 vCPUs (Intel Xeon).", "Our DFT code, r²SCAN single point (14 atoms, 600 k-points): 21 s on 16 vCPUs (Intel Xeon).", "Together these used 20 vCPU-minutes."]}}